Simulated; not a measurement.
{"series": "recombinative desorption, as the cover of the other sites changes (reaction: H* + H* → H₂(g); crystal: Si; face: (001)-2×1 in a cell of four dimers; at the two atoms of one dimer (Si–H and Si–H))", "what_changes": "the cover of the other sites", "about": "These values are gathered from the members' own records, and the series may have further members that aren't given here. A pair of members is compared in the methods that have both. The methods disagree on it if two put it in opposite orders, each by more than any stated margin, and it's otherwise too close to tell if one is within that margin. Signs are counted likewise. A percentage is null where the mean size is within the margin. Agreement between methods doesn't show that they're right.", "quantities": [{"quantity": "the barrier from the lowest earlier minimum on the surface to the saddle, in eV", "methods_and_checks": [{"for": ["H"], "about": "Plane-wave PAW DFT on slabs in the DFT code, with no zero-point terms. A learned potential proposed the structures, r²SCAN+rVV10 converged them, and any other method is a single point on those. This sort of step missed our check against measurements. Against 6 measured barriers to the desorption of H₂ from Si, Ge and diamond, and of HCl and HBr from Ge, with zero-point terms added and the lowest of our mechanisms for each, r²SCAN+rVV10 was off by 0.33 eV on average (15% of their mean size), and too high in 4. On the same structures the error was 0.34 eV (15%) in HSE06-D3(BJ), 0.43 eV (19%) in rev-vdW-DF2, 0.49 eV (21%) in RPBE. Of 8 differences over 0.3 eV between those cases, r²SCAN+rVV10 had the right sign in 8, and was off by 0.63 eV (39%) on average. Most of the references rest on desorption peaks with an assumed prefactor, and are uncertain by about 15%. The largest misses, on diamond, are each for one mechanism. RPBE has no dispersion term, so can put a state that dispersion binds, as it does a large adsorbed molecule, far too high. The methods' agreement is therefore also counted without it. A value “on a cluster” is a hybrid's on the slab, corrected to the named method on a cluster that is cut from it, and so isn't independent of that hybrid's."}, {"for": ["none"], "about": "Plane-wave PAW DFT on slabs in the DFT code, with no zero-point terms. A learned potential proposed the structures, r²SCAN+rVV10 converged them, and any other method is a single point on those. This sort of step missed our check against measurements. Against 6 measured barriers to the desorption of H₂ from Si, Ge and diamond, and of HCl and HBr from Ge, with zero-point terms added and the lowest of our mechanisms for each, r²SCAN+rVV10 was off by 0.33 eV on average (15% of their mean size), and too high in 4. On the same structures the error was 0.34 eV (15%) in HSE06-D3(BJ), 0.43 eV (19%) in rev-vdW-DF2, 0.49 eV (21%) in RPBE. Of 8 differences over 0.3 eV between those cases, r²SCAN+rVV10 had the right sign in 8, and was off by 0.63 eV (39%) on average. Most of the references rest on desorption peaks with an assumed prefactor, and are uncertain by about 15%. The largest misses, on diamond, are each for one mechanism. RPBE has no dispersion term, so can put a state that dispersion binds, as it does a large adsorbed molecule, far too high. The methods' agreement is therefore also counted without it."}], "members": [{"member": "H", "r²SCAN+rVV10": 2.68, "CCSD(T) on a cluster": 2.87, "HSE06-D3(BJ)": 2.64, "rev-vdW-DF2": 2.52, "RPBE": 2.53, "ωB97M-V on a cluster": 2.86}, {"member": "none", "r²SCAN+rVV10": 2.47, "HSE06-D3(BJ)": 2.44, "rev-vdW-DF2": 2.32, "RPBE": 2.32}], "agreement": {"margin": 0.03, "all methods but CCSD(T) on a cluster and RPBE and ωB97M-V on a cluster": {"on_each_member's_sign": {"agree": 2, "disagree": 0}, "on_each_pair's_order": {"agree": 1, "disagree": 0}}, "all methods": {"on_each_member's_sign": {"agree": 2, "disagree": 0}, "on_each_pair's_order": {"agree": 1, "disagree": 0}}, "HSE06-D3(BJ) against r²SCAN+rVV10": {"on_each_member's_sign": {"agree": 2, "disagree": 0}, "on_each_pair's_order": {"agree": 1, "disagree": 0}, "mean_difference": -0.035, "mean_absolute_difference_as_percent_of_the_mean_size": 1.4, "mean_absolute_difference_in_changes_between_members_as_percent_of_their_mean_size": 4.8}, "rev-vdW-DF2 against r²SCAN+rVV10": {"on_each_member's_sign": {"agree": 2, "disagree": 0}, "on_each_pair's_order": {"agree": 1, "disagree": 0}, "mean_difference": -0.155, "mean_absolute_difference_as_percent_of_the_mean_size": 6.0, "mean_absolute_difference_in_changes_between_members_as_percent_of_their_mean_size": 4.8}, "RPBE against r²SCAN+rVV10": {"on_each_member's_sign": {"agree": 2, "disagree": 0}, "on_each_pair's_order": {"agree": 1, "disagree": 0}, "mean_difference": -0.15, "mean_absolute_difference_as_percent_of_the_mean_size": 5.8, "mean_absolute_difference_in_changes_between_members_as_percent_of_their_mean_size": 0.0}}}, {"quantity": "the largest rise on the whole way from the reactants to the products, any desorption included, in eV", "methods_and_checks": [{"for": ["H"], "about": "Plane-wave PAW DFT on slabs in the DFT code, with no zero-point terms. A learned potential proposed the structures, r²SCAN+rVV10 converged them, and any other method is a single point on those. This sort of step missed our check against measurements. Against 6 measured barriers to the desorption of H₂ from Si, Ge and diamond, and of HCl and HBr from Ge, with zero-point terms added and the lowest of our mechanisms for each, r²SCAN+rVV10 was off by 0.33 eV on average (15% of their mean size), and too high in 4. On the same structures the error was 0.34 eV (15%) in HSE06-D3(BJ), 0.43 eV (19%) in rev-vdW-DF2, 0.49 eV (21%) in RPBE. Of 8 differences over 0.3 eV between those cases, r²SCAN+rVV10 had the right sign in 8, and was off by 0.63 eV (39%) on average. Most of the references rest on desorption peaks with an assumed prefactor, and are uncertain by about 15%. The largest misses, on diamond, are each for one mechanism. RPBE has no dispersion term, so can put a state that dispersion binds, as it does a large adsorbed molecule, far too high. The methods' agreement is therefore also counted without it. A value “on a cluster” is a hybrid's on the slab, corrected to the named method on a cluster that is cut from it, and so isn't independent of that hybrid's."}, {"for": ["none"], "about": "Plane-wave PAW DFT on slabs in the DFT code, with no zero-point terms. A learned potential proposed the structures, r²SCAN+rVV10 converged them, and any other method is a single point on those. This sort of step missed our check against measurements. Against 6 measured barriers to the desorption of H₂ from Si, Ge and diamond, and of HCl and HBr from Ge, with zero-point terms added and the lowest of our mechanisms for each, r²SCAN+rVV10 was off by 0.33 eV on average (15% of their mean size), and too high in 4. On the same structures the error was 0.34 eV (15%) in HSE06-D3(BJ), 0.43 eV (19%) in rev-vdW-DF2, 0.49 eV (21%) in RPBE. Of 8 differences over 0.3 eV between those cases, r²SCAN+rVV10 had the right sign in 8, and was off by 0.63 eV (39%) on average. Most of the references rest on desorption peaks with an assumed prefactor, and are uncertain by about 15%. The largest misses, on diamond, are each for one mechanism. RPBE has no dispersion term, so can put a state that dispersion binds, as it does a large adsorbed molecule, far too high. The methods' agreement is therefore also counted without it."}], "members": [{"member": "H", "r²SCAN+rVV10": 2.68, "CCSD(T) on a cluster": 2.87, "HSE06-D3(BJ)": 2.64, "rev-vdW-DF2": 2.52, "RPBE": 2.53, "ωB97M-V on a cluster": 2.86}, {"member": "none", "r²SCAN+rVV10": 2.47, "HSE06-D3(BJ)": 2.44, "rev-vdW-DF2": 2.32, "RPBE": 2.32}], "agreement": {"margin": 0.03, "all methods but CCSD(T) on a cluster and RPBE and ωB97M-V on a cluster": {"on_each_member's_sign": {"agree": 2, "disagree": 0}, "on_each_pair's_order": {"agree": 1, "disagree": 0}}, "all methods": {"on_each_member's_sign": {"agree": 2, "disagree": 0}, "on_each_pair's_order": {"agree": 1, "disagree": 0}}, "HSE06-D3(BJ) against r²SCAN+rVV10": {"on_each_member's_sign": {"agree": 2, "disagree": 0}, "on_each_pair's_order": {"agree": 1, "disagree": 0}, "mean_difference": -0.035, "mean_absolute_difference_as_percent_of_the_mean_size": 1.4, "mean_absolute_difference_in_changes_between_members_as_percent_of_their_mean_size": 4.8}, "rev-vdW-DF2 against r²SCAN+rVV10": {"on_each_member's_sign": {"agree": 2, "disagree": 0}, "on_each_pair's_order": {"agree": 1, "disagree": 0}, "mean_difference": -0.155, "mean_absolute_difference_as_percent_of_the_mean_size": 6.0, "mean_absolute_difference_in_changes_between_members_as_percent_of_their_mean_size": 4.8}, "RPBE against r²SCAN+rVV10": {"on_each_member's_sign": {"agree": 2, "disagree": 0}, "on_each_pair's_order": {"agree": 1, "disagree": 0}, "mean_difference": -0.15, "mean_absolute_difference_as_percent_of_the_mean_size": 5.8, "mean_absolute_difference_in_changes_between_members_as_percent_of_their_mean_size": 0.0}}}, {"quantity": "the reaction energy, in eV", "methods_and_checks": [{"for": ["H"], "about": "Plane-wave PAW DFT on slabs in the DFT code, with no zero-point terms. A learned potential proposed the structures, r²SCAN+rVV10 converged them, and any other method is a single point on those. This sort of step missed our check against measurements. Against 6 measured barriers to the desorption of H₂ from Si, Ge and diamond, and of HCl and HBr from Ge, with zero-point terms added and the lowest of our mechanisms for each, r²SCAN+rVV10 was off by 0.33 eV on average (15% of their mean size), and too high in 4. On the same structures the error was 0.34 eV (15%) in HSE06-D3(BJ), 0.43 eV (19%) in rev-vdW-DF2, 0.49 eV (21%) in RPBE. Of 8 differences over 0.3 eV between those cases, r²SCAN+rVV10 had the right sign in 8, and was off by 0.63 eV (39%) on average. Most of the references rest on desorption peaks with an assumed prefactor, and are uncertain by about 15%. The largest misses, on diamond, are each for one mechanism. RPBE has no dispersion term, so can put a state that dispersion binds, as it does a large adsorbed molecule, far too high. The methods' agreement is therefore also counted without it. A value “on a cluster” is a hybrid's on the slab, corrected to the named method on a cluster that is cut from it, and so isn't independent of that hybrid's."}, {"for": ["none"], "about": "Plane-wave PAW DFT on slabs in the DFT code, with no zero-point terms. A learned potential proposed the structures, r²SCAN+rVV10 converged them, and any other method is a single point on those. This sort of step missed our check against measurements. Against 6 measured barriers to the desorption of H₂ from Si, Ge and diamond, and of HCl and HBr from Ge, with zero-point terms added and the lowest of our mechanisms for each, r²SCAN+rVV10 was off by 0.33 eV on average (15% of their mean size), and too high in 4. On the same structures the error was 0.34 eV (15%) in HSE06-D3(BJ), 0.43 eV (19%) in rev-vdW-DF2, 0.49 eV (21%) in RPBE. Of 8 differences over 0.3 eV between those cases, r²SCAN+rVV10 had the right sign in 8, and was off by 0.63 eV (39%) on average. Most of the references rest on desorption peaks with an assumed prefactor, and are uncertain by about 15%. The largest misses, on diamond, are each for one mechanism. RPBE has no dispersion term, so can put a state that dispersion binds, as it does a large adsorbed molecule, far too high. The methods' agreement is therefore also counted without it."}], "members": [{"member": "H", "r²SCAN+rVV10": 2.22, "CCSD(T) on a cluster": 2.19, "HSE06-D3(BJ)": 2.2, "rev-vdW-DF2": 1.96, "RPBE": 1.84, "ωB97M-V on a cluster": 2.3}, {"member": "none", "r²SCAN+rVV10": 2.1, "HSE06-D3(BJ)": 2.05, "rev-vdW-DF2": 1.83, "RPBE": 1.68}], "agreement": {"margin": 0.03, "all methods but CCSD(T) on a cluster and RPBE and ωB97M-V on a cluster": {"on_each_member's_sign": {"agree": 2, "disagree": 0}, "on_each_pair's_order": {"agree": 1, "disagree": 0}}, "all methods": {"on_each_member's_sign": {"agree": 2, "disagree": 0}, "on_each_pair's_order": {"agree": 1, "disagree": 0}}, "HSE06-D3(BJ) against r²SCAN+rVV10": {"on_each_member's_sign": {"agree": 2, "disagree": 0}, "on_each_pair's_order": {"agree": 1, "disagree": 0}, "mean_difference": -0.035, "mean_absolute_difference_as_percent_of_the_mean_size": 1.6, "mean_absolute_difference_in_changes_between_members_as_percent_of_their_mean_size": 25.0}, "rev-vdW-DF2 against r²SCAN+rVV10": {"on_each_member's_sign": {"agree": 2, "disagree": 0}, "on_each_pair's_order": {"agree": 1, "disagree": 0}, "mean_difference": -0.265, "mean_absolute_difference_as_percent_of_the_mean_size": 12.3, "mean_absolute_difference_in_changes_between_members_as_percent_of_their_mean_size": 8.3}, "RPBE against r²SCAN+rVV10": {"on_each_member's_sign": {"agree": 2, "disagree": 0}, "on_each_pair's_order": {"agree": 1, "disagree": 0}, "mean_difference": -0.4, "mean_absolute_difference_as_percent_of_the_mean_size": 18.5, "mean_absolute_difference_in_changes_between_members_as_percent_of_their_mean_size": 33.3}}}]}